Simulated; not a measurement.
{"formula": "Y2(CN2)3", "space_group": "C2/m", "property": "point defect", "of": {"defect": "interstitial Li"}, "method": {"name": "r²SCAN supercell at one k-point, searched from several starting structures in PBEsol, corrected for its size, and set against HSE06's band edges", "program": "VASP 6.6.1, with our DFT code for the band edges and the permittivity, and pydefect 0.10.1 for the correction", "known_error": "This sort of defect wasn't checked systematically, but donors' levels deeper than 0.1 eV were 0.4 eV from measured ones on average, and anion vacancies' 0.6 eV; formation energies were 0.5 eV off for Schottky and Frenkel pairs, nearly all in halides, and a like calculation of neutral oxygen vacancies was 0.8 eV off."}, "notes": ["Charges from +1 to −1 were calculated, in a supercell of 66 atoms whose images lie 10.1 Å apart. There, at one mean-value k-point, away from Γ, VASP relaxed eight defect structures with PBEsol, and then, with r²SCAN, the best at each charge that the defect held. A relaxation stops, often at its first step in the second functional, once it is predicted to gain under 4 meV more in the first or 8 meV in the second, and that gain is counted. One that runs out of steps may have up to 50 meV left. The size correction (after Kumagai and Oba) uses a static permittivity of 7.9 to 15.9 by axis.", "The remaining notes are on the crystal's structure and ground state.", "The gap in r²SCAN is typically 20 to 30% too narrow, by our tests."], "caution": "Some of these results are doubtful; see the notes after them.", "values": {"host_band_gap_eV": 3.57, "stable_charges": [1, 0], "transition_levels": [{"charges": "+1/0", "above_valence_band_eV": 3.35, "below_conduction_band_eV": 0.22, "kind": "probably a shallow donor"}], "formation_energy_with_fermi_level_at_valence_band_top_eV": {"+1": -1.78, "0": 1.57}, "formation_energy_with_fermi_level_in_mid_gap_eV": 0.01, "growth_for_these_energies": {"chemical_potentials_from_elements_at_0_K_eV": {"Li": -1.3}, "in_equilibrium_with": ["elemental C", "solid YN from the Materials Project", "solid Li₂CN₂ from the Materials Project"]}, "unpaired_electrons": {"+1": 0, "0": 1}}, "structure": {"cell": {"a": 14.299, "b": 3.779, "c": 5.22, "beta": 95.95}, "sites": [["Y", "4i", 0.1342, 0, 0.5704], ["C", "2a", 0, 0, 0], ["C", "4i", 0.3284, 0, 0.9057], ["N", "4i", 0.0118, 0, 0.2354], ["N", "4i", 0.31, 0, 0.6682], ["N", "4i", 0.3434, 0, 0.1377]], "relaxed_in": "r²SCAN", "starting_structure": "a calculated one from the Materials Cloud three-dimensional crystals database, as copied in the data set Massive Atomic Diversity"}, "ground_state": {"method": "r²SCAN", "program": "our DFT code", "energy_above_hull_meV_per_atom": 0, "magnetic_order": "none"}, "notes_on_the_results": {"notes": ["Aligned by the mean electrostatic potential, HSE06's valence-band top lies 0.47 eV below r²SCAN's, and its conduction-band bottom 0.31 eV above r²SCAN's, whose gap is 2.79 eV with the supercell's settings. Unless it is said below, a deep level stays put while those edges move, so its depth changes by that edge's shift.", "At a charge of 0 the electron has a wide orbital made of the band's own states, so that electron's energy is counted from the conduction-band bottom, and moves with it from r²SCAN to HSE06.", "At a charge of +1, it has 4 C at 2.11 to 2.47 Å and 4 N at 2.11 to 2.40 Å. At a charge of 0, with one unpaired electron, it has 3 N at 2.03 to 2.10 Å and 3 C at 2.18 to 2.42 Å.", "By these energies the crystal can't form from N₂ at 1000 K and 1 bar (−1.03 eV for N), so the growth that needs the least of that gas is taken, whether or not it is the best. From its element at 0 K, whatever else that would form, it costs 1.30 eV less.", "The following capture's numbers are only for information, and aren't settled, since a carrier has a wide orbital, which so small a cell confines. At a charge of 0 the defect can capture a hole from the valence-band top, which frees 3.35 eV. The atoms then move, by 1.1 amu^½ Å in mass-weighted distance, and give 0.35 eV to phonons, so the emission peaks at 3.00 eV. Of that relaxation, 0.24 eV is the correction for the cell's size, mostly for the ions' polarisation beyond it. The motion and its forces are only those within the cell. By the forces that set off that motion, the phonons' mean energy is 44 meV, and so the Huang–Rhys factor is 7.9. That makes the band 0.29 eV wide at half its height in the cold, and 0.35 eV at 300 K. The two states' parabolas cross 6.5 eV up, which is the classical barrier to capture without light. Any error in HSE06's gap passes into these energies.", "With the Fermi level at the valence-band top, the formation energy is 5.26 eV at a charge of −1. By these runs that charge is never stable, and in a larger cell the defect may not keep it.", "With the Fermi level less than 1.78 eV above the valence-band top its energy is below zero, so it would form until it had pushed the Fermi level back.", "The level (+1/0) is probably shallow, since nearly all of its depth is the correction for the cell's size. Only its likeliest places were calculated, so a lower one may have been missed. Only the nearest neighbours are listed, so longer bonds may be left out. HSE06 often makes so wide a gap too narrow, by a few tenths of an eV or, in the widest, by over 2 eV, so levels may lie further from one edge or both than is given, and one just inside the true gap may be missed. The edges' error also passes into the formation energies of charged states, and of those with a shallow or localised carrier."]}, "run_times": {"this_property": ["Our DFT code, r²SCAN single point (11 atoms, 72 k-points): 6 s on 4 vCPUs (Intel Xeon).", "Our DFT code, HSE06 single point with band energies (11 atoms, 72 k-points, bands at 3 k-points): 37 s on 16 vCPUs (AMD EPYC).", "Our DFT code, r²SCAN single point with band energies (11 atoms, 162 k-points, bands at 4 k-points): 8 s on 4 vCPUs (AMD EPYC).", "Our DFT code, r²SCAN DFPT Γ-point phonons, permittivity and Born charges with their ground state (11 atoms, 135 k-points, further k-points of its own for the field's response): 19 s on 16 vCPUs (AMD EPYC).", "pydefect, finite-size charge corrections, 9 runs: 2 s each on 4 vCPUs (Intel Xeon), summing to 18 s.", "Its runs, timed or not, include those on the perfect crystal, and any on an element, but not those behind its hull of competing phases."]}}